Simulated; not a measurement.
{"formula": "TiW(PO4)3", "space_group": "R3c", "property": "Bader charges", "method": {"name": "r²SCAN+U (U = 1.4 eV on Ti and 3 eV on W), with Bader's analysis of the density", "program": "our DFT code", "known_error": "In our tests on over 100 crystals, our DFT code's and VASP's mean charges of an element differed by 0.01 e in the median, and by about 0.3 e at most, in perchlorates, where our DFT code's match a calculation with all the electrons."}, "notes": ["Sites are numbered by element in the order of the structure's list, and are given only where an element's atoms differ by 0.05 e or more.", "A Bader charge is not an oxidation state: in a salt it's usually smaller, and in an alloy it also counts how the atoms share the space.", "Our own script averages the atoms' charges, and gives any maximum of the density on a bond between two like atoms of a non-metal or metalloid to those atoms.", "The values leave out spin–orbit coupling.", "The remaining notes are on the crystal's structure and ground state.", "The gap in r²SCAN+U may be too narrow, but a U on Mo or W can also open a gap in a crystal that is really a metal.", "The magnetic orders were compared without spin–orbit coupling, which is strong on W, and can change which is lowest.", "r²SCAN+U can choose the wrong magnetic order, or give one to a crystal that really has none.", "A U can give moments to a compound with one d electron that really has none, as it does the metal SrVO₃, and VO₂, whose ions really pair."], "structure": {"cell": {"a": 8.646, "c": 21.452}, "sites": [["Ti", "6a", 0, 0, 0.0001], ["W", "6a", 0, 0, 0.2197], ["P", "18b", 0.0035, 0.2866, 0.1098], ["O", "18b", 0.0223, 0.1931, 0.0533], ["O", "18b", 0.0278, 0.1967, 0.7716], ["O", "18b", 0.1568, 0.4665, 0.8363], ["O", "18b", 0.1662, 0.4708, 0.1163]], "relaxed_in": "r²SCAN+U (U = 1.4 eV on Ti and 3 eV on W)", "starting_structure": "a calculated one from the Materials Project"}, "values": {"mean_charges_e": {"Ti": 2.54, "W": 3.07, "P": 3.92, "O": -1.45}, "charges_of_unlike_sites_e": {"O1": -1.48, "O2": -1.42, "O3": -1.44, "O4": -1.45}, "mean_basin_volumes_Å3": {"Ti": 6.7, "W": 9.6, "P": 2.8, "O": 16.1}}, "ground_state": {"method": "r²SCAN+U", "program": "our DFT code", "energy_above_hull_meV_per_atom": 7, "magnetic_order": "antiferromagnetic"}, "notes_on_the_results": {"notes": ["The basins leave out 6% of the cell, where the density is under 0.001 electrons per bohr³."]}, "run_times": {"this_property": ["Our DFT code, r²SCAN+U single point with Bader charges (34 atoms, 108 k-points, spin-polarised): 1.9 min on 16 vCPUs (AMD EPYC)."]}}